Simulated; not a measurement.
{"formula": "CuAu", "space_group": "Pm-3m", "property": "Mössbauer parameters", "of": {"nucleus": "197Au"}, "method": {"name": "r²SCAN", "program": "dft", "known_error": "In our tests on ten salts, and no alloy, its splittings missed the measured ones by 0.4 mm/s on average, and by as much where they were small."}, "notes": ["The parameters are for atoms at rest. They are calculated with harder PAW data than usual. Velocities are for the γ ray of 77.3 keV.", "The values leave out spin–orbit coupling."], "caution": "The crystal's structure or ground state is in some doubt; see the notes after the results.", "values": {"sites": {"Au": {"isomer_shift_mm_per_s": null, "quadrupole_splitting_mm_per_s": 0}}}, "structure": {"cell": {"a": 3.073}, "sites": [["Cu", "1a", 0, 0, 0], ["Au", "1b", 0.5, 0.5, 0.5]], "relaxed_in": "r²SCAN", "starting_structure": "a calculated one from the Alexandria database"}, "ground_state": {"method": "r²SCAN", "program": "dft", "energy_above_hull_meV_per_atom": 5, "magnetic_order": "none"}, "notes_on_the_results": {"notes": ["At Au the isomer shift comes out as +1.56 mm/s.", "By Löwdin's projections, Au's d orbitals hold 9.77 electrons. These counts move charge from anions to cations, so they compare only between sites with like neighbours, and to about 0.03 electron.", "The isomer shift is against a source in Pt, from the density at the nucleus by a straight line that is fitted to the measured shifts of 12 sites. It misses those by nearly a fifth of their range, so the shift isn't given as a value.", "The remaining notes are on the crystal's structure and ground state.", "The crystal lies 5 meV per atom above another structure of this formula, a measured one (COD 9004223) in space group P4/mmm."]}, "run_times": {"this_property": ["r²SCAN single point with electric field gradients, 2 runs (2 atoms, 800 eV cutoff): 15 s (13,718 k-points) and 53 s (37,044 k-points) on 4 vCPUs (Intel Xeon).", "r²SCAN single point (2 atoms, 6,750 k-points): 4 s on 4 vCPUs (Intel Xeon).", "Together these used 4.8 vCPU-minutes."]}}